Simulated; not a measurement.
{"formula": "Fe3Al3Si2", "space_group": "P-1", "property": "surface energy and work function", "of": {"face": "(0 0 1)", "terminations": ["half a plane of Al, with Si at 0.30 Å beneath it as cut", "half a plane of Al, with Fe at 0.86 Å beneath it as cut"]}, "method": {"name": "r²SCAN on a slab", "program": "dft"}, "notes": ["The cut leaves half of one plane on each side, and a face that ends in a whole plane can have very different values.", "The slab's two sides differ, so its energy and stress are their means, and any pair of numbers is in the order of the terminations.", "The slab is bare and stoichiometric. A learned potential (PET-OMat) chose its cut and starting positions, from which r²SCAN relaxed it, with its middle held.", "The remaining notes are on the crystal's structure and ground state.", "r²SCAN puts the magnetic metals Cr, Fe and Co too low in energy beside many of their compounds, so one that has been made can seem unstable, most of all where that element is among its competing phases.", "r²SCAN can give a metal moments that are too large, or that the real one lacks, and can choose the wrong order."], "caution": "Some of these results are doubtful; see the notes after them.", "structure": {"cell": {"a": 4.656, "b": 6.196, "c": 7.367, "alpha": 103.99, "beta": 99.92, "gamma": 97.73}, "sites": [["Fe", "2i", 0.0701, 0.3286, 0.4204], ["Fe", "2i", 0.1384, 0.3382, 0.0468], ["Fe", "2i", 0.2745, 0.9917, 0.2325], ["Al", "2i", 0.2183, 0.9564, 0.891], ["Al", "2i", 0.2813, 0.0531, 0.5704], ["Al", "2i", 0.4572, 0.6165, 0.6712], ["Si", "2i", 0.0465, 0.6459, 0.2747], ["Si", "2i", 0.4138, 0.6735, 0.0653]], "relaxed_in": "r²SCAN", "starting_structure": "a calculated one from the Alexandria database", "slab": {"atoms": 64, "thickness_A": 14.0, "surface_cell": {"a": 7.23, "b": 8.24, "gamma": 73.7}}}, "values": {"mean_surface_energy_J_per_m2": null, "work_function_eV": null}, "ground_state": {"method": "r²SCAN", "program": "dft", "energy_above_hull_meV_per_atom": 95, "magnetic_order": "antiferromagnetic"}, "notes_on_the_results": {"notes": ["The slab, or the cell that it's set against, may not have kept the crystal's state of spins and orbitals. So its figures are unreliable, and none is given as a value.", "The cut breaks 17.5 Fe–Al (2.41 to 2.68 Å), 10.5 Fe–Fe (2.77 to 2.89 Å), 10.5 Fe–Si (2.30 to 2.41 Å), 7.0 Al–Al (2.63 to 2.83 Å), 7.0 Al–Si (2.58 to 2.82 Å) and 3.5 Si–Si (2.51 Å) bonds per nm², besides 7.0 Al–Si (2.88 to 2.99 Å) contacts, for the two new faces together."], "on_the_method": {"known_error": "None applies, since it gives no value."}}, "run_times": {"this_property": ["The learned potential PET-OMat, first guess at the structure, which DFT may not use (32 atoms): 15 s on 4 vCPUs (AMD EPYC).", "The learned potential PET-OMat, screening and relaxations of candidate slabs, 4 runs: from 50 s (at most 96 atoms, 1 face) to 5.8 min (at most 96 atoms, 12 faces) on 16 vCPUs, summing to 11 min.", "r²SCAN relaxation in a fixed cell, 4 runs (spin-polarised, cell with vacuum): from 4.2 min (64 atoms, 20 k-points, 7 steps) to 7.2 min (96 atoms, 15 k-points, 6 steps) on 16 vCPUs (Intel Xeon), summing to 23 min.", "r²SCAN single point, 5 runs (spin-polarised): from 2.3 min (32 atoms, 462 k-points) to 14 min (64 atoms, 56 k-points, cell with vacuum) on 16 vCPUs, summing to 34 min.", "r²SCAN single point, 2 runs (spin-polarised): 10 s (32 atoms, 560 k-points) and 16 s (64 atoms, 56 k-points, cell with vacuum) on one H100 GPU.", "Together these used 18 vCPU-hours and 26 s of an H100.", "These runs were for 4 cuts of its faces together."]}}